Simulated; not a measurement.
{"formula": "BaRhPdSi2", "space_group": "I-4m2", "property": "Bader charges", "method": {"name": "r²SCAN, with Bader's analysis of the density", "program": "our DFT code", "known_error": "In our tests on over 100 crystals, our DFT code's and VASP's mean charges of an element differed by 0.01 e in the median, and by about 0.3 e at most, in perchlorates, where our DFT code's match a calculation with all the electrons."}, "notes": ["A Bader charge is not an oxidation state: in a salt it's usually smaller, and in an alloy it also counts how the atoms share the space.", "Our own script averages the atoms' charges, and gives any maximum of the density on a bond between two like atoms of a non-metal or metalloid to those atoms.", "Electrons between the atoms, as in an electride, count as an atom's unless the density has a maximum there."], "values": {"mean_charges_e": {"Ba": 1.29, "Rh": -0.96, "Pd": -0.82, "Si": 0.24}, "mean_basin_volumes_Å3": {"Ba": 26.7, "Rh": 21.0, "Pd": 20.2, "Si": 19.1}}, "structure": {"cell": {"a": 4.12, "c": 12.5}, "sites": [["Ba", "2a", 0, 0, 0], ["Rh", "2c", 0, 0.5, 0.25], ["Pd", "2d", 0, 0.5, 0.75], ["Si", "4e", 0, 0, 0.3463]], "relaxed_in": "r²SCAN", "starting_structure": "a calculated one from the Alexandria database"}, "ground_state": {"method": "r²SCAN", "program": "our DFT code", "energy_above_hull_meV_per_atom": 95, "magnetic_order": "none"}, "run_times": {"this_property": ["Our DFT code, r²SCAN single point with Bader charges (5 atoms, 800 k-points): 36 s on 4 vCPUs (Intel Xeon)."]}}